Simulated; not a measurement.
{"formula": "GdAuOSe", "space_group": "Cmme", "property": "refractive index and optical absorption", "method": {"name": "r²SCAN by independent particles, moved to HSE06's gap, without excitons, local fields, phonons or spin–orbit coupling", "program": "dft", "known_error": "We have no test on magnets, and in our tests on 54 other crystals with direct gaps over 1.2 eV, it missed the refractive index measured below the gap by 3% on average."}, "notes": ["In a magnet one shift for all transitions is crude, and those within an ion's own shell, which colour many such crystals, are missing. If p, d or f levels of Au form a band edge, spin–orbit coupling mixes them, which can brighten a weak or forbidden transition, though not one that parity forbids, and can shrink the spread between polarisations. r²SCAN misplaces the f levels of Gd, so the transitions from or to them are unreliable.", "Spin–orbit coupling, which is left out, narrows the band gap by an estimated 0.14 eV, and may move the onsets by as much.", "The onsets share the error of HSE06's gap. In our tests on 150 semiconductors to which it gave 1 to 4 eV, HSE06 missed the measured gap by 0.3 eV on average, and was up to about 1 eV too narrow in ionic ones.", "Coordinates of k are in the reciprocal axes of the conventional cell.", "The remaining notes are on the crystal's structure and ground state.", "With spin–orbit coupling a gap in r²SCAN is usually too narrow, so it needn't be nearer the real one than the gap without.", "r²SCAN can choose the wrong magnetic order, or give one to a crystal that really has none."], "caution": "Some of these results are doubtful; see the notes after them.", "values": {"refractive_index_at_long_wavelengths": 2.92, "electronic_permittivity": 8.5, "refractive_index_at_589_nm": 3.41, "refractive_index_at_589_nm_by_polarisation": {"along a": 3.47, "along b": 3.72, "along c": 3.03}, "birefringence_at_long_wavelengths": 0.168, "birefringence_at_589_nm": 0.692, "abbe_number": null, "onset_of_direct_absorption_at_1_per_μm_eV": 1.94, "onset_above_band_gap_eV": 0.57, "onset_of_direct_absorption_at_10_per_μm_eV": 2.3, "direct_absorption_at_589_nm_per_μm": 3.3, "efficiency_of_an_ideal_solar_cell_0.5_μm_thick_by_direct_absorption_percent": 20.0}, "structure": {"cell": {"a": 5.643, "b": 5.679, "c": 9.57}, "sites": [["Gd", "4g", 0, 0.25, 0.3824], ["Au", "4e", 0.25, 0.25, 0], ["O", "4b", 0.25, 0, 0.5], ["Se", "4g", 0, 0.25, 0.7818]], "relaxed_in": "r²SCAN", "starting_structure": "a calculated one from the Open Quantum Materials Database"}, "ground_state": {"method": "r²SCAN", "program": "dft", "energy_above_hull_meV_per_atom": 41, "magnetic_order": "antiferromagnetic"}, "notes_on_the_results": {"notes": ["Every transition is moved up by 0.45 eV, which makes the least direct gap 1.44 eV, as in HSE06. The band gap in HSE06 is 1.36 eV, and without phonons nothing is absorbed between the two.", "The transition across r²SCAN's least direct gap, at a point near k = (0.85, 0, 0), is weak: its Kane energy 2|p|²/m is 0.07 eV, as a mean over polarisations (0.01 along a, 0.00 along b and 0.19 along c). The first transition at that point whose mean Kane energy is 1 eV or more lies 1.08 eV higher.", "Direct absorption that is under 1 per μm, but can still matter in a thick piece, begins at the least direct gap of 1.44 eV.", "Some polarisation reaches 1 per μm at 1.50 eV, and at 2.24 eV all of them do, a spread of 0.74 eV. By axis, it is first reached at 1.93 eV along a, 2.24 eV along b and 1.50 eV along c. In between, the strongest absorption falls back to 1.1 per μm, at 1.80 eV.", "Up to 8 eV, the mean ε₂, smoothed by 0.1 eV, has peaks of 8.0 at 3.1 eV and 15 at 4.4 eV.", "Light of 589 nm lies above the direct gap, so the index there is the real part of a complex one, which we haven't tested and which can change fast with the wavelength. The mean index rises by 0.1303 from 656 to 486 nm, for an Abbe number of 18.5, which doesn't count, since the crystal absorbs at or near those wavelengths.", "Sunlight (AM1.5G) offers 34.2 mA/cm² above the band gap of 1.36 eV, of which a film 500 nm thick on a mirror, with no reflection at its front, absorbs 20.6 by direct transitions. With only the radiative loss of a perfect absorber with that gap, a film's efficiency would be 20.0%.", "The remaining notes are on the crystal's structure and ground state.", "At its size, the gap in r²SCAN is typically 20 to 40% too narrow, by our tests, and can be under half the real one."]}, "run_times": {"this_property": ["HSE06 single point with band energies (8 atoms, 75 k-points, bands at 7 k-points, spin-polarised): 71 s on 16 vCPUs (Intel Xeon).", "PBEsol+U single point (8 atoms, 16 k-points, spin-polarised): 12 s on 4 vCPUs (Intel Xeon).", "HSE06 single point (8 atoms, 75 k-points, spin-polarised): 35 s on 16 vCPUs (Intel Xeon).", "r²SCAN single point with independent-particle optics (8 atoms, 256 k-points, 128-point k-mesh for the optics, 114 bands, k·p interpolation between the k-points, spin-polarised): 4.3 min on 4 vCPUs (Intel Xeon).", "r²SCAN single point with independent-particle optics (8 atoms, 256 k-points, 1 k-point for the optics, 36 empty bands, spin-polarised): 3.6 min on 4 vCPUs (Intel Xeon).", "Together these used 61 vCPU-minutes."]}}